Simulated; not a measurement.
{"material": "amorphous SiO₂/largely crystalline HfO₂ with an oxide layer of Sc", "family": "dipole layers between amorphous silica and largely crystalline hafnia", "design": {"dopant": "Sc", "codopant": null, "share": 50}, "added_cations_1e14_per_cm2": {"Sc": 7.26}, "method": "Learned potentials made this structure. NEP89 quenched the two films, and PET-MAD relaxed them, and then, with every mass set to 25 u, melted the middle of the stack at 5000 K, held it at 3200 K for 4.5 ps, cooled it to 1400 K in 9 ps and then to 100 K, and relaxed it. r²SCAN at 500 eV (PAW, Γ point, dipole correction) then relaxed it for up to 12 steps, towards 0.12 eV/Å. Atoms tagged 0 stayed where the potentials put them, and those tagged 2 moved as one body. The undoped stacks' and crystalline oxides' values were calculated beforehand in the DFT code, with the same PAW files. A threshold shift is the vacuum step of a blank, which is the same stack with a layer of HfO₂, less this stack's.", "check_against_measurements": "This method missed its check: for six elements, differences between mean shifts were 0.32 V off, where 0.25 was allowed and predicting no change gives 0.44. That supports a large change's direction, and not its size. The other quantities are unchecked. Measured with Sc alone, in other stacks: −0.05 V for a whole film of its oxide, with fixed charge taken out (Adachi et al., ECS Transactions 11(4), 157, 2007).", "limits": "There is no silicon channel, gate metal or fixed charge, and the layer was put at the interface by hand. The potentials have no explicit long-range electrostatics. PET-MAD's energies favour large dipoles more than r²SCAN's do, so it probably exaggerates differences between layers. The slab's free faces can set its gap. The melt's height is fixed by an assumed volume for each oxide, which the added thickness mostly repeats.", "note": "This is one small glass. Its step scatters from glass to glass by 0.6 to 1.2 V, depending on the layer, so only the mean of many is a prediction. A state's shares are as the DFT code divides it among the atoms, and another division would give other shares.", "zero_of_the_shifts": "The blank only adds HfO₂ to HfO₂, which should shift nothing, yet its vacuum step lies 0.26 ± 0.05 V from that of the stack with no layer, for an unknown cause. So the zero of these shifts is unsure by about that much, and those from the blank were mostly more negative than the measured ones. This layer's mean shift is negative from the blank and positive from the stack with no layer, so the calculation doesn't show which way it moves a threshold.", "threshold_shift_of_all_cells_V": {"mean": -0.062, "standard_error": 0.065, "cells": 127, "mean_from_the_stack_with_no_layer": 0.209}, "r2SCAN": {"vacuum_step_hafnia_less_silica_eV": -1.009, "slab_gap_eV": 4.146, "highest_filled_state_shares": {"O": 0.93, "Si": 0.01, "Hf": 0.01, "Sc": 0.05}, "lowest_empty_state_shares": {"O": 0.39, "Si": 0.0, "Hf": 0.57, "Sc": 0.04}, "threshold_shift_V": -0.536, "largest_force_left_eV_per_angstrom": 0.066, "dopants": {"Sc": {"effective_coordination_number": 4.79, "oxygen_bond_angstrom": 2.065, "share_of_its_oxygens_on_Si": 0.46, "share_of_its_oxygens_on_Hf": 0.57}}, "Si_O_Si_bridges": 40, "oxygens_on_one_Si": 15, "O_O_bonds": 0}, "structure_from_the_learned_potentials": {"cell_angstrom": [10.5, 10.5, 29.0], "elements": "O Si Si Si O O O Si O O O O O O O Si O O Si Si O O Si O O Si O O Si O Si O Si O Si O O O Si O O O O O Si Si O O O Si O O O O Si O O Si O O O O O Si O Si O Si Si Si O O O O O Hf O Hf O O Hf Hf Hf Hf Hf O O O Hf O O O O Hf O Hf O O O O O O O O O O O O O Hf O Hf Hf O Hf Hf O O O O Hf Hf O O O Hf O O Hf O Hf Hf Hf O O O Hf O O O O Hf O O O O O Sc Sc Sc O Sc O O O Sc O Sc Sc O O O O Sc", "tags": "11101010011010101100010010001110100001111110111101101010100001010011101011112111111121212122222122121222122212212221111121112221112222112212212111111111111111111111", "positions_angstrom": [[4.596, 1.069, 16.137], [5.988, 9.717, 10.335], [0.685, 6.517, 14.407], [6.634, 8.382, 7.59], [4.941, 8.584, 10.818], [3.826, 2.789, 8.905], [7.001, 10.057, 11.559], [9.465, 2.589, 8.358], [0.504, 2.255, 7.894], [9.615, 6.456, 13.823], [0.855, 7.991, 15.042], [0.215, 10.23, 7.852], [1.955, 10.386, 15.907], [9.564, 5.928, 6.17], [5.206, 0.634, 10.004], [0.152, 10.073, 6.216], [0.842, 2.209, 12.149], [7.628, 4.728, 11.446], [8.408, 1.641, 5.921], [4.251, 2.934, 7.365], [5.741, 6.997, 7.592], [1.264, 2.628, 16.155], [5.97, 5.375, 7.513], [7.142, 5.053, 6.449], [5.302, 5.896, 10.945], [5.689, 0.572, 6.183], [8.088, 7.968, 7.047], [10.138, 7.206, 8.481], [10.419, 1.425, 11.014], [4.422, 7.193, 13.046], [6.293, 4.67, 10.571], [8.391, 1.663, 7.556], [4.555, 2.119, 10.218], [6.766, 9.087, 9.032], [2.854, 0.858, 6.229], [1.548, 0.157, 5.557], [4.211, 0.313, 5.513], [1.078, 0.754, 10.071], [9.958, 7.278, 10.06], [2.182, 4.404, 11.345], [5.624, 3.181, 10.812], [8.57, 8.929, 13.498], [0.424, 6.195, 10.706], [4.683, 4.481, 7.066], [8.491, 7.541, 14.34], [3.589, 10.388, 15.489], [2.916, 6.928, 10.908], [9.487, 2.31, 9.985], [3.076, 2.492, 6.304], [8.641, 0.971, 15.121], [9.037, 8.212, 10.817], [6.43, 4.784, 8.949], [1.603, 6.285, 13.102], [9.149, 4.119, 7.961], [1.799, 5.966, 11.545], [2.651, 0.53, 7.839], [4.368, 8.994, 15.491], [9.586, 7.378, 6.948], [9.504, 0.503, 5.522], [8.792, 3.213, 5.522], [6.974, 1.133, 5.332], [3.388, 2.036, 11.351], [6.045, 9.573, 6.677], [4.445, 7.17, 11.452], [5.433, 1.809, 7.22], [8.686, 4.574, 6.468], [9.517, 0.376, 11.82], [8.226, 10.233, 12.58], [2.313, 2.992, 12.095], [1.196, 0.878, 8.473], [7.768, 0.836, 13.747], [10.424, 8.464, 6.05], [6.646, 0.406, 18.078], [1.412, 2.721, 19.968], [4.351, 3.718, 15.737], [8.575, 6.788, 17.838], [10.159, 1.291, 21.852], [3.136, 4.179, 19.566], [5.025, 5.234, 19.381], [8.204, 5.253, 19.344], [4.902, 1.419, 18.252], [10.093, 4.231, 19.543], [10.215, 9.363, 19.581], [6.71, 9.29, 19.491], [6.659, 5.07, 23.241], [1.382, 7.984, 20.043], [4.91, 9.022, 23.605], [4.953, 10.428, 19.747], [4.91, 7.654, 22.135], [6.418, 3.639, 14.246], [3.155, 3.819, 21.655], [6.659, 6.537, 21.846], [10.162, 3.819, 21.658], [10.158, 5.068, 23.244], [3.157, 1.29, 21.85], [8.458, 1.361, 18.079], [4.906, 3.772, 23.606], [1.412, 9.018, 23.607], [6.662, 7.782, 18.052], [10.158, 6.538, 21.851], [4.912, 7.939, 19.993], [1.411, 3.772, 23.618], [1.408, 0.961, 23.668], [8.409, 0.965, 23.666], [3.098, 2.927, 18.008], [8.405, 6.216, 23.664], [6.666, 3.817, 21.658], [4.91, 0.963, 23.659], [4.885, 2.693, 19.985], [4.909, 2.404, 22.134], [6.666, 9.067, 21.652], [1.449, 1.564, 18.289], [1.408, 7.653, 22.132], [1.408, 6.215, 23.665], [8.41, 7.655, 22.133], [10.412, 9.411, 16.131], [2.985, 5.51, 17.866], [8.501, 10.447, 19.61], [8.307, 2.657, 19.92], [3.115, 8.062, 18.074], [10.159, 10.315, 23.238], [3.147, 9.415, 19.585], [1.368, 0.041, 19.807], [10.068, 2.881, 18.076], [3.161, 6.539, 21.85], [6.661, 10.318, 23.237], [10.161, 9.068, 21.651], [8.532, 7.918, 19.877], [6.664, 3.977, 19.588], [6.417, 3.041, 17.816], [1.408, 2.406, 22.141], [8.411, 2.408, 22.139], [3.158, 10.315, 23.237], [8.414, 3.773, 23.616], [10.343, 8.196, 17.869], [10.29, 5.587, 17.962], [3.158, 5.067, 23.242], [6.662, 1.289, 21.847], [8.471, 10.311, 16.253], [4.911, 6.215, 23.668], [8.412, 9.022, 23.608], [4.741, 6.858, 18.171], [3.158, 9.067, 21.65], [3.131, 0.413, 18.168], [1.012, 5.354, 15.497], [2.724, 3.118, 13.657], [8.827, 7.828, 15.908], [1.43, 6.747, 18.448], [4.671, 2.406, 14.388], [9.813, 3.988, 16.071], [8.44, 2.263, 16.088], [1.486, 1.502, 14.525], [1.403, 5.237, 19.865], [5.285, 6.16, 16.327], [3.384, 0.688, 14.055], [2.583, 4.185, 16.31], [9.456, 3.76, 14.194], [5.244, 7.41, 14.742], [6.302, 4.343, 16.122], [7.11, 6.752, 14.094], [10.2, 0.579, 14.708], [8.104, 5.223, 16.543], [10.346, 0.308, 17.81], [7.972, 4.694, 13.395]]}, "structure_after_r2SCAN": {"cell_angstrom": [10.5, 10.5, 29.0], "elements": "O Si Si Si O O O Si O O O O O O O Si O O Si Si O O Si O O Si O O Si O Si O Si O Si O O O Si O O O O O Si Si O O O Si O O O O Si O O Si O O O O O Si O Si O Si Si Si O O O O O Hf O Hf O O Hf Hf Hf Hf Hf O O O Hf O O O O Hf O Hf O O O O O O O O O O O O O Hf O Hf Hf O Hf Hf O O O O Hf Hf O O O Hf O O Hf O Hf Hf Hf O O O Hf O O O O Hf O O O O O Sc Sc Sc O Sc O O O Sc O Sc Sc O O O O Sc", "tags": "11101010011010101100010010001110100001111110111101101010100001010011101011112111111121212122222122121222122212212221111121112221112222112212212111111111111111111111", "positions_angstrom": [[4.465, 1.205, 15.997], [5.923, 9.697, 10.297], [0.59, 6.614, 14.295], [6.634, 8.382, 7.59], [4.893, 8.532, 10.731], [3.826, 2.789, 8.905], [6.897, 10.068, 11.533], [9.465, 2.589, 8.358], [0.504, 2.255, 7.894], [9.527, 6.518, 13.701], [0.736, 8.11, 14.872], [0.215, 10.23, 7.852], [1.831, 10.511, 15.764], [9.564, 5.928, 6.17], [5.12, 0.606, 9.977], [0.152, 10.073, 6.216], [0.795, 2.221, 12.119], [7.601, 4.774, 11.386], [8.408, 1.641, 5.921], [4.251, 2.934, 7.365], [5.741, 6.997, 7.592], [1.141, 2.761, 16.05], [5.97, 5.375, 7.513], [7.142, 5.053, 6.449], [5.194, 5.825, 10.932], [5.689, 0.572, 6.183], [8.088, 7.968, 7.047], [10.138, 7.206, 8.481], [10.383, 1.43, 10.987], [4.322, 7.213, 12.971], [6.25, 4.655, 10.556], [8.391, 1.663, 7.556], [4.533, 2.111, 10.217], [6.766, 9.087, 9.032], [2.854, 0.858, 6.229], [1.548, 0.157, 5.557], [4.211, 0.313, 5.513], [1.06, 0.763, 10.068], [9.846, 7.26, 10.043], [2.08, 4.414, 11.224], [5.642, 3.141, 10.794], [8.52, 9.008, 13.422], [0.311, 6.204, 10.715], [4.683, 4.481, 7.066], [8.405, 7.603, 14.217], [3.463, 10.522, 15.345], [2.838, 6.921, 10.823], [9.468, 2.336, 9.976], [3.076, 2.492, 6.304], [8.516, 1.072, 15.01], [8.892, 8.183, 10.766], [6.43, 4.784, 8.949], [1.548, 6.293, 13.036], [9.149, 4.119, 7.961], [1.718, 5.974, 11.477], [2.651, 0.53, 7.839], [4.251, 9.134, 15.347], [9.586, 7.378, 6.948], [9.504, 0.503, 5.522], [8.792, 3.213, 5.522], [6.974, 1.133, 5.332], [3.359, 2.093, 11.344], [6.045, 9.573, 6.677], [4.364, 7.14, 11.382], [5.433, 1.809, 7.22], [8.686, 4.574, 6.468], [9.448, 0.384, 11.744], [8.142, 10.298, 12.512], [2.246, 3.043, 12.031], [1.196, 0.878, 8.473], [7.655, 0.926, 13.628], [10.424, 8.464, 6.05], [6.519, 0.566, 17.919], [1.271, 2.904, 19.806], [4.245, 3.848, 15.598], [8.441, 6.933, 17.7], [10.015, 1.472, 21.69], [3.012, 4.35, 19.406], [4.898, 5.414, 19.226], [8.056, 5.407, 19.19], [4.767, 1.583, 18.098], [9.973, 4.411, 19.4], [10.083, 9.53, 19.418], [6.569, 9.456, 19.324], [6.515, 5.251, 23.078], [1.242, 8.159, 19.881], [4.766, 9.203, 23.443], [4.817, 10.601, 19.582], [4.766, 7.835, 21.972], [6.329, 3.731, 14.133], [3.011, 4.001, 21.492], [6.515, 6.719, 21.684], [10.018, 4.001, 21.495], [10.014, 5.25, 23.081], [3.013, 1.472, 21.687], [8.32, 1.533, 17.981], [4.762, 3.954, 23.443], [1.268, 9.2, 23.444], [6.524, 7.94, 17.896], [10.014, 6.72, 21.688], [4.769, 8.116, 19.827], [1.267, 3.953, 23.455], [1.264, 1.143, 23.505], [8.265, 1.146, 23.504], [2.973, 3.091, 17.855], [8.261, 6.398, 23.502], [6.522, 3.999, 21.495], [4.766, 1.144, 23.497], [4.742, 2.868, 19.83], [4.765, 2.585, 21.971], [6.522, 9.248, 21.489], [1.307, 1.73, 18.134], [1.264, 7.835, 21.97], [1.264, 6.396, 23.502], [8.266, 7.837, 21.97], [10.288, 9.53, 15.976], [2.865, 5.674, 17.705], [8.361, 10.607, 19.477], [8.153, 2.814, 19.77], [2.98, 8.236, 17.914], [10.015, 10.497, 23.075], [3.005, 9.587, 19.424], [1.224, 0.219, 19.656], [9.925, 3.054, 17.943], [3.017, 6.721, 21.688], [6.517, 10.5, 23.074], [10.017, 9.249, 21.488], [8.403, 8.079, 19.708], [6.518, 4.145, 19.437], [6.268, 3.204, 17.67], [1.264, 2.588, 21.979], [8.267, 2.589, 21.977], [3.014, 10.496, 23.074], [8.27, 3.955, 23.454], [10.226, 8.357, 17.714], [10.15, 5.759, 17.838], [3.014, 5.249, 23.079], [6.518, 1.471, 21.684], [8.338, 10.367, 16.083], [4.767, 6.397, 23.505], [8.268, 9.203, 23.445], [4.598, 7.029, 18.015], [3.014, 9.248, 21.487], [2.989, 0.581, 18.017], [0.876, 5.489, 15.427], [2.612, 3.255, 13.587], [8.725, 7.893, 15.78], [1.3, 6.911, 18.28], [4.574, 2.531, 14.256], [9.703, 4.096, 15.972], [8.317, 2.352, 15.986], [1.357, 1.637, 14.417], [1.285, 5.416, 19.712], [5.162, 6.316, 16.184], [3.267, 0.814, 13.914], [2.48, 4.323, 16.165], [9.396, 3.814, 14.094], [5.179, 7.563, 14.626], [6.167, 4.492, 15.982], [7.021, 6.831, 13.962], [10.078, 0.72, 14.591], [7.986, 5.333, 16.396], [10.199, 0.473, 17.656], [7.914, 4.77, 13.326]]}, "run_times": ["melt and quench of 2 cells with the learned potential PET-MAD, 64 runs (164 atoms): 3,988 to 5,623 s each on 4 vCPUs (AMD EPYC).", "r²SCAN relaxation, 127 runs (164 atoms): 100 to 1,087 s each on 16 vCPUs (AMD EPYC, Intel Xeon).", "HSE06 single point, 4 runs (164 atoms): 388 to 533 s each on 16 vCPUs (AMD EPYC)."]}